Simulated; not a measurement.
{"formula": "CsAgF2", "space_group": "Cmcm", "property": "Bader charges", "method": {"name": "r²SCAN, with Bader's analysis of the density", "program": "our DFT code", "known_error": "In our tests on over 100 crystals, our DFT code's and VASP's mean charges of an element differed by 0.01 e in the median, and by about 0.3 e at most, in perchlorates, where our DFT code's match a calculation with all the electrons."}, "notes": ["A Bader charge is not an oxidation state: in a salt it's usually smaller, and in an alloy it also counts how the atoms share the space.", "Our own script averages the atoms' charges, and gives any maximum of the density on a bond between two like atoms of a non-metal or metalloid to those atoms.", "The remaining notes are on the crystal's structure and ground state.", "r²SCAN puts Cu's and Ag's filled d levels too high, so such a compound's gap is typically 1 to 2 eV too narrow, and can close."], "values": {"mean_charges_e": {"Cs": 0.89, "Ag": 0.72, "F": -0.8}, "mean_basin_volumes_Å3": {"Cs": 31.1, "Ag": 20.0, "F": 14.6}}, "structure": {"cell": {"a": 3.774, "b": 17.531, "c": 4.856}, "sites": [["Cs", "4c", 0, 0.0815, 0.25], ["Ag", "4c", 0, 0.3009, 0.25], ["F", "4c", 0, 0.4307, 0.25], ["F", "4c", 0, 0.7152, 0.25]], "relaxed_in": "r²SCAN", "starting_structure": "a calculated one from the Open Quantum Materials Database"}, "ground_state": {"method": "r²SCAN", "program": "our DFT code", "energy_above_hull_meV_per_atom": 45, "magnetic_order": "none"}, "run_times": {"this_property": ["Our DFT code, r²SCAN single point with Bader charges (8 atoms, 280 k-points): 15 s on 4 vCPUs (Intel Xeon)."]}}